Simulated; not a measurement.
{"formula": "Sr2RhSbO6", "space_group": "P2_1/c", "property": "point defect", "of": {"defect": "Rh on Sr's site"}, "method": {"name": "HSE06 supercell at one k-point, with the atoms held where r²SCAN left them after a search in PBEsol, and corrected for its size", "program": "VASP 6.6.1, with our DFT code for the band gap and the permittivities, and pydefect 0.10.1 for the correction"}, "notes": ["Charges from +3 to −1 were calculated, in a supercell of 80 atoms whose images lie 11.2 Å apart. There, at one mean-value k-point, away from Γ, VASP relaxed 17 defect structures with PBEsol, and then, with r²SCAN, the best at each charge that the defect held. A relaxation stops, often at its first step in the second functional, once it is predicted to gain under 4 meV more in the first or 8 meV in the second, and that gain is counted. One that runs out of steps may have up to 50 meV left. The size correction (after Kumagai and Oba) uses a static permittivity of 14.4 to 15.7 by axis.", "Only the nearest neighbours are listed, so longer bonds may be left out."], "caution": "Some of these results are doubtful; see the notes after them.", "values": {"host_band_gap_eV": 2.03, "stable_charges": [1, 0], "transition_levels": [{"charges": "+1/0", "above_valence_band_eV": 1.18, "below_conduction_band_eV": 0.85}]}, "structure": {"cell": {"a": 5.649, "b": 5.61, "c": 9.743, "beta": 125.35}, "sites": [["Sr", "4e", 0.2438, 0.0292, 0.7491], ["Rh", "2a", 0, 0, 0], ["Sb", "2d", 0.5, 0, 0.5], ["O", "4e", 0.1867, 0.2125, 0.464], ["O", "4e", 0.253, 0.7211, 0.464], ["O", "4e", 0.3238, 0.0086, 0.255]], "relaxed_in": "r²SCAN", "starting_structure": "a calculated one from the Alexandria database"}, "ground_state": {"method": "r²SCAN", "program": "our DFT code", "energy_above_hull_meV_per_atom": 19, "magnetic_order": "none"}, "notes_on_the_results": {"notes": ["VASP then ran HSE06 on three of the defect's structures and on the perfect cell, with the atoms held. Those are the states that were stable in r²SCAN or might become so, with any other spin that lay lowest in PBEsol but that neither of the two could hold, and the hybrid hasn't tested any other charge. The valence-band top is the perfect cell's highest level, moved by r²SCAN's step from its k-point to the true top, and the gap of 2.0 eV is HSE06's by our DFT code. These values leave out spin–orbit coupling, which narrows the ground state's gap by 0.04 eV.", "As the Fermi level rises through the gap, the defect's charge goes from +1 to 0. (+1/0) lies 1.18 eV above the valence-band top and 0.85 eV below the conduction-band bottom. No negative state was found to be stable in the gap.", "Counting from the valence-band top, the study from r²SCAN's energies, in the same gap, has (+1/0) at 1.33 eV.", "At a charge of +1, it has 5 O at 1.99 to 2.21 Å, where Sr had 8 O at 2.47 to 2.80 Å (of which 3 O are now 2.90 to 3.35 Å away), and lies 0.6 Å off the site. At a charge of 0, with one unpaired electron and 90% of the atoms' spin on one Rh, it has 5 O at 2.15 to 2.44 Å, where Sr had 8 O at 2.47 to 2.80 Å (of which 3 O are now 3.04 to 3.15 Å away).", "Where Rh has a partly filled d or f shell, its levels are less sure, since its structures and spins come from semilocal functionals, and a hybrid too can misplace such a shell. At a charge of −1 the extra electrons spread widely from each of the search's usual starting structures that settled in PBEsol, whose conduction band lies too low. So four distorted starting structures were relaxed again at a k-point where that band lies 0.19 eV higher. None gave a settled structure with those electrons localised in the gap. A DX centre isn't ruled out.", "The remaining notes are on the crystal's structure and ground state.", "In our tests on compounds of Rh, Ir, Pd, Pt or Au with oxygen or a halogen, so narrow a gap in r²SCAN was typically 45 to 65% narrower than HSE06's, which may itself be too wide."], "on_the_method": {"known_error": "This sort of defect wasn't checked systematically, but donors' levels deeper than 0.1 eV were 0.3 eV from measured ones on average, and anion vacancies' 0.5 eV."}}, "run_times": {"this_property": ["Our DFT code, r²SCAN single point (20 atoms, 36 k-points): 11 s on 4 vCPUs (Intel Xeon).", "Our DFT code, HSE06 single point with band energies (20 atoms, 75 k-points, bands at 1 k-point): 3.1 min on 16 vCPUs (Intel Xeon).", "Our DFT code, r²SCAN single point with band energies (20 atoms, 80 k-points, bands at 4 k-points): 16 s on 4 vCPUs (Intel Xeon).", "Our DFT code, r²SCAN DFPT Γ-point phonons, permittivity and Born charges with their ground state (20 atoms, 96 k-points, further k-points of its own for the field's response): 2.6 min on 16 vCPUs (Intel Xeon).", "pydefect, finite-size charge corrections, 21 runs: 2 to 3 s each on 4 vCPUs, summing to 51 s.", "Its runs, timed or not, include those on the perfect crystal, and the semilocal search for the defect's structures."]}}